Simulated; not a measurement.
{"formula": "As", "space_group": "R-3m", "property": "relaxed structure and ground state", "method": {"name": "r²SCAN+rVV10", "program": "dft", "in_general": "The crystal is relaxed with density functional theory in a plane-wave PAW code, using r²SCAN+rVV10, with spin. That is r²SCAN, a meta-GGA functional, with the nonlocal rVV10 term for dispersion forces. DFT starts from a learned potential's guess (PET-MAD or PET-OMat) where that lies near the starting structure, and from the starting structure too where the guess goes far. A few collinear magnetic orders are tried wherever a moment survives, and the relaxation keeps the starting symmetry unless such an order lowers it. All this is at 0 K, for perfectly ordered crystals, without zero-point energy, spin–orbit coupling or a Hubbard U."}, "notes": ["Formation energy: 0.000 eV per atom, from grey As (space group R-3m)."], "values": {"volume_Å3_per_atom": 21.94, "density_g_per_cm3": 5.67, "formation_energy_eV_per_atom": 0.0, "cohesive_energy_eV_per_atom": 3.06, "band_gap_eV": 0.0, "magnetic_order": "none"}, "structure": {"cell": {"a": 3.76, "c": 10.75}, "sites": [["As", "6c", 0, 0, 0.2259]], "relaxed_in": "r²SCAN+rVV10", "starting_structure": "a measured one from the Crystallography Open Database", "before_relaxation": {"space_group": "R-3m", "cell": {"a": 3.76, "c": 10.547}, "sites": [["As", "6c", 0, 0, 0.2271]]}}, "measured": ["Measured at 299 K: a = 3.760 Å and c = 10.547 Å (Schiferl and Barrett, Journal of Applied Crystallography, 1969; COD 9009652). The relaxed volume is 1.9% larger. In the measured cell, the relaxed fractional coordinates put every atom within 0.02 Å of its measured place."], "notes_on_the_results": {"notes": ["Relaxed As: space group R-3m, 2 atoms in the primitive cell, 21.94 Å³ per atom, 5.67 g/cm³", "Neighbours: As has 3 As at 2.52 Å.", "The strongest bonds, judged by their lengths, form layers, and the shortest contact between those is As–As at 3.17 Å.", "DFT ends in this structure both from the starting structure and from a learned potential's guess.", "Magnetism: no moments survive from a start with parallel spins.", "Band gap (r²SCAN+rVV10): none, as the valence and conduction bands overlap, by at least 0.63 eV. The density of states at the Fermi level, averaged over about 0.1 eV, is 0.09 per eV per atom."]}, "run_times": {"this_calculation": ["r²SCAN+rVV10 single point, 2 runs (2 atoms, spin-polarised): 5 s (6×6×6 k-mesh) and 8 s (196 k-points) on 4 vCPUs.", "r²SCAN+rVV10 relaxation, 4 runs (2 atoms): from 12 s (800 k-points, 4 steps) to 74 s (2,048 k-points, 20 steps) on 4 vCPUs, summing to 2.6 min.", "r²SCAN+rVV10 relaxation (2 atoms, 5,488 k-points, 8 steps): 15 s on 16 vCPUs (AMD EPYC).", "r²SCAN+rVV10 single point with band energies, 3 runs (2 atoms, 11×11×11 k-mesh): from 4 s (bands at 57 k-points) to 6 s (bands at 26 k-points) on 4 vCPUs, summing to 15 s.", "r²SCAN+rVV10 single point with band energies (2 atoms, 11×11×11 k-mesh, bands at 1,852 k-points): 12 s on 16 vCPUs (Intel Xeon).", "Together these used 20 vCPU-minutes."]}}